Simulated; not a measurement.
{"formula": "BaRu2Sn2B", "space_group": "P4/mmm", "property": "plasma frequency and Fermi velocity", "method": {"name": "r²SCAN", "program": "The DFT code and BoltzTraP2 26.3.1", "known_error": "In our tests on 28 metals, its plasma frequencies missed the measured ones by 13% in the median and were mostly too high, most of all in the magnets Fe and FeSn, at 1.7 and 2.6 times the measured."}, "notes": ["BoltzTraP2 interpolated the bands from 165 irreducible k-points. The sums over the Fermi surface are at 300 K, without spin–orbit coupling. The plasma frequency is Drude's, unscreened. All electrons are taken to have one mean free path λ, which isn't calculated. Correlations that make electrons heavier are left out."], "structure": {"cell": {"a": 4.29, "c": 6.687}, "sites": [["Ba", "1a", 0, 0, 0], ["Ru", "2e", 0, 0.5, 0.5], ["Sn", "2h", 0.5, 0.5, 0.2553], ["B", "1b", 0, 0, 0.5]], "relaxed_in": "r²SCAN", "starting_structure": "a calculated one from the Alexandria database"}, "values": {"plasma_frequency_eV": 3.29, "rms_fermi_velocity_1e5_m_per_s": 5.06, "resistivity_times_mean_free_path_1e-16_ohm_m2": 25.3, "lowest_plasma_frequency_eV": 3.03, "highest_plasma_frequency_eV": 3.75, "resistivity_times_mean_free_path_along_best_axis_1e-16_ohm_m2": 21.5, "resistivity_times_mean_free_path_along_worst_axis_1e-16_ohm_m2": 27.8}, "ground_state": {"method": "r²SCAN", "program": "dft", "energy_above_hull_meV_per_atom": 86, "magnetic_order": "none"}, "notes_on_the_results": {"notes": ["The plasma frequency is 3.03 eV in the ab plane and 3.75 along c, with a root mean square of 3.29. On their own k-mesh, these sums have 0.33 states per eV and atom at the Fermi level.", "The resistivity times λ is 27.8 × 10⁻¹⁶ Ω m² in the ab plane and 21.5 along c, with a harmonic mean of 25.3."]}, "run_times": {"this_property": ["r²SCAN single point with band energies, 2 runs (6 atoms, 384 k-points): 24 s (bands at 72 k-points) and 25 s (bands at 165 k-points) on 4 vCPUs (Intel Xeon).", "r²SCAN single point with band energies (6 atoms, 384 k-points, bands at 320 k-points): 12 s on 16 vCPUs (Intel Xeon).", "BoltzTraP2, band interpolation and Boltzmann transport, 2 runs (6 atoms, 2 bands): 4 s (72 irreducible k-points) and 4 s (165 irreducible k-points) on 4 vCPUs (AMD EPYC).", "Together these used 7.0 vCPU-minutes."]}}